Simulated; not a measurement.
{"formula": "Zn3TeSe2", "space_group": "Cc", "property": "point defect", "of": {"defect": "Zn vacancy", "site": ["Zn", "4a", 0.0215, 0.2409, 0.5016]}, "method": {"name": "r²SCAN+rVV10 supercell at one k-point, searched from several starting structures in PBEsol, corrected for its size, and set against HSE06's band edges", "program": "VASP 6.6.1, with our DFT code for the band edges and the permittivity, and pydefect 0.10.1 for the correction", "known_error": "This sort of defect wasn't checked systematically, but donors' levels deeper than 0.1 eV were 0.4 eV from measured ones on average, and anion vacancies' 0.6 eV; formation energies were 0.5 eV off for Schottky and Frenkel pairs, nearly all in halides, and a like calculation of neutral oxygen vacancies was 0.8 eV off."}, "notes": ["The remaining notes are on the crystal's structure and ground state.", "The gap in r²SCAN+rVV10 is typically 20 to 30% too narrow, by our tests.", "With spin–orbit coupling a gap in r²SCAN+rVV10 is usually too narrow, so it needn't be nearer the real one than the gap without."], "caution": "Some of these results are doubtful; see the notes after them.", "values": {"host_band_gap_eV": 2.27, "stable_charges": [2, 0, -2], "transition_levels": [{"charges": "+2/0", "above_valence_band_eV": 0.06, "below_conduction_band_eV": 2.21}, {"charges": "0/-2", "above_valence_band_eV": 0.44, "below_conduction_band_eV": 1.83}], "formation_energy_with_fermi_level_at_valence_band_top_eV": {"+2": 2.26, "+1": 3.29, "0": 2.37, "-2": 3.25}, "formation_energy_with_fermi_level_in_mid_gap_eV": 0.98, "growth_for_these_energies": {"favours_the_defect": "most", "chemical_potentials_from_elements_at_0_K_eV": {"Zn": -1.07}, "in_equilibrium_with": ["the phases into which the crystal would decompose, in its place", "elemental Te", "solid ZnTe from the Materials Project"]}, "opposite_growth": {"chemical_potentials_from_elements_at_0_K_eV": {"Zn": 0.0}, "in_equilibrium_with": ["the phases into which the crystal would decompose, in its place", "elemental Zn"], "adds_to_formation_energy_eV": 1.07}}, "structure": {"cell": {"a": 7.088, "b": 12.278, "c": 7.086, "beta": 109.43}, "sites": [["Zn", "4a", 0, 0.0824, 0], ["Zn", "4a", 0.0215, 0.2409, 0.5016], ["Zn", "4a", 0.0264, 0.4066, 0.0202], ["Te", "4a", 0.3911, 0.0853, 0.1315], ["Se", "4a", 0.39, 0.2541, 0.6326], ["Se", "4a", 0.3912, 0.4172, 0.1319]], "relaxed_in": "r²SCAN+rVV10", "starting_structure": "a calculated one from the Alexandria database"}, "ground_state": {"method": "r²SCAN+rVV10", "program": "our DFT code", "energy_above_hull_meV_per_atom": 14, "magnetic_order": "none"}, "notes_on_the_results": {"notes": ["Charges from +2 to −2 were calculated, in a supercell of 48 atoms whose images lie 10.8 Å apart. There, at one mean-value k-point, away from Γ, VASP relaxed 33 defect structures with PBEsol, and then, with r²SCAN+rVV10, the best at each charge that the defect held. A relaxation stops, often at its first step in the second functional, once it is predicted to gain under 4 meV more in the first or 8 meV in the second, and that gain is counted. One that runs out of steps may have up to 50 meV left. The size correction (after Kumagai and Oba) uses a static permittivity of 9.8. Of three sites it is on the one that is lowest at a charge of −2, by 0.05 and 0.06 eV in PBEsol. Its other charges were started only there, and on another site its levels may differ.", "Aligned by the mean electrostatic potential, HSE06's valence-band top lies 0.29 eV below r²SCAN+rVV10's, and its conduction-band bottom 0.25 eV above r²SCAN+rVV10's, whose gap is 1.73 eV with the supercell's settings. These values leave out spin–orbit coupling, which narrows the ground state's gap by 0.16 eV. Unless it is said below, a deep level stays put while those edges move, so its depth changes by that edge's shift.", "The level (+2/0) takes more than one electron at once (negative U), and there the charge +1 lies 0.98 eV higher. The level (0/−2) takes more than one electron at once (negative U), and there the charge −1 lies 0.21 eV higher by a hydrogen-like estimate.", "At a charge of −2, its 3 nearest Se (at first 2.46 Å away) move about 0.1 Å inwards, and its nearest Te (at first 2.61 Å away) moves about 0.25 Å inwards. At a charge of 0, its 3 nearest Se (at first 2.46 Å away) move by 0.1 to 0.3 Å inwards, and its nearest Te (at first 2.61 Å away) moves about 0.75 Å inwards, and one Se and one Te have formed a bond of 2.68 Å. At a charge of +2, one Te atom nearby moves 2.9 Å, into the empty site, and then has 3 Se at 2.71 to 2.76 Å.", "These energies put the crystal 14 meV per atom above its competing phases of other formulas, which is within the functional's error, so it is taken as level with them, which narrows the chemical potentials' range or fixes them.", "At a charge of 0 or above, the vacancy's holes can bond the anions around it in many ways. So further starting structures brought those anions together, or moved one towards the empty site. The most promising new structures, if any, were also relaxed in r²SCAN+rVV10, and count where it finds them clearly lower. A still lower one isn't ruled out. That near the valence-band top, and at so high a charge, (+2/0) may not lie in the gap at all, given the error of the correction for the cell's size.", "With the Fermi level less than 0.65 eV below the conduction-band bottom its energy is below zero, so it would form until it had pushed the Fermi level back.", "The level (+2/0) lies inside r²SCAN's own valence band, and would leave the gap if it moved with that edge to HSE06's. At a charge of +2 it has in effect become Te on Zn's site beside a vacancy of Te. No barrier to that change was calculated, so a plain vacancy may persist, with other levels. Only the nearest neighbours are listed, so longer bonds may be left out."]}, "run_times": {"this_property": ["Our DFT code, r²SCAN single point (12 atoms, 36 k-points): 19 s on 4 vCPUs (Intel Xeon Platinum 8259CL).", "Our DFT code, r²SCAN single point (12 atoms, 135 k-points): 13 s on 16 vCPUs (Intel Xeon).", "Our DFT code, r²SCAN single point with band energies (12 atoms, 36 k-points, bands at 64 k-points): 9 s on 16 vCPUs (AMD EPYC).", "Our DFT code, r²SCAN single point with band energies, 2 runs (12 atoms): 10 s (36 k-points, bands at 5 k-points) and 36 s (4×4×4 k-mesh, bands at 4 k-points) on 4 vCPUs.", "Our DFT code, HSE06 single point (12 atoms, 36 k-points): 76 s on 16 vCPUs (AMD EPYC).", "Our DFT code, r²SCAN DFPT Γ-point phonons, permittivity and Born charges with their ground state (12 atoms, 60 k-points, 6×6×6 k-mesh for the density and further k-points of its own for the field's response): 10 s on one H100 GPU.", "pydefect, finite-size charge corrections, 22 runs: 2 to 3 s each on 4 vCPUs, summing to 61 s.", "Its runs, timed or not, include those on the perfect crystal, and any on an element, but not those behind its hull of competing phases."]}}